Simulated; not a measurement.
{"formula": "KAuTe", "space_group": "P6_3/mmc", "property": "Seebeck coefficient against doping and temperature", "of": {"carriers": "holes"}, "method": {"name": "Boltzmann equation at a constant relaxation time, on r²SCAN's bands with spin–orbit coupling and without rVV10", "program": "The DFT code and BoltzTraP2 26.3.1", "known_error": "In our tests on six undoped semimetals at 300 K, it had the wrong sign in four, and missed the measured coefficients by 9 to 177 μV/K. In later tests with the DFT code on ScAs and WSi₂, whose bands overlap by over 1 eV, it had the right signs, and missed their small coefficients by up to 7 μV/K. In our tests on 18 doped crystals with gaps under 1 eV in r²SCAN, it missed 76 measured coefficients by 24 μV/K in the median, and nine in ten by under 100. Our checks add no k-points between the lines that a note describes, so a value can occasionally be off by several times what they show, above all where many bands cross near an edge, as in a supercell."}, "notes": ["Each mass is that of one parabolic band with as many holes and the same conductivity or Seebeck coefficient. Those are of the holes alone, and count the undoped crystal's own among them.", "While one sign of carrier conducts, the coefficient depends on how the relaxation time changes with energy, and not on its length. The second set of values has scattering in proportion to the density of states, which in doped crystals missed measurements by more, nearly always falling short, and sometimes had the wrong sign. Among undoped semimetals it had the measured sign in CoSi, NbP, NbAs, TaAs and ScAs, but on r²SCAN's bands not in Fe₂VAl.", "Doping only moves the Fermi level in the static crystal's bands, which is crude at 10²¹ per cm³. Phonon drag and polarons are left out, and whether the crystal can be so doped or so heated isn't calculated."], "caution": "Some of these results are doubtful; see the notes after them.", "values": {"net_doping_per_cm3": [1e+18, 1e+19, 1e+20, 1e+21], "seebeck_coefficient_microvolt_per_K": {"300 K": [-49, -32, 66, 29], "600 K": [-63, -53, 60, 57], "900 K": [-59, -53, 34, 79]}, "seebeck_coefficient_with_scattering_by_density_of_states_microvolt_per_K": {"300 K": [-80, -100, -75, 22], "600 K": [-67, -75, -113, 43], "900 K": [-66, -70, -96, 51]}, "seebeck_coefficient_by_axis_microvolt_per_K": {"a": {"300 K": [-50, -34, 66, 29], "600 K": [-64, -54, 60, 57], "900 K": [-60, -54, 34, 79]}, "c": {"300 K": [98, 114, 59, -15], "600 K": [110, 114, 89, -28], "900 K": [122, 121, 98, -31]}}, "conductivity_over_relaxation_time_1e18_per_ohm_m_s": {"300 K": [5.7, 5.2, 6.8, 58], "600 K": [9.7, 9.1, 8.9, 58], "900 K": [14, 14, 12, 58]}, "conductivity_over_relaxation_time_by_axis_1e18_per_ohm_m_s": {"a": {"300 K": [8.5, 7.8, 10, 87], "600 K": [14, 14, 13, 86], "900 K": [21, 20, 18, 86]}, "c": {"300 K": [0.14, 0.18, 0.52, 0.53], "600 K": [0.18, 0.2, 0.41, 0.53], "900 K": [0.2, 0.21, 0.35, 0.53]}}, "undoped_seebeck_coefficient_microvolt_per_K": {"300 K": -50, "600 K": -64, "900 K": -60}, "undoped_seebeck_coefficient_with_scattering_by_density_of_states_microvolt_per_K": {"300 K": -78, "600 K": -66, "900 K": -66}, "undoped_seebeck_coefficient_by_axis_microvolt_per_K": {"a": {"300 K": -52, "600 K": -65, "900 K": -61}, "c": {"300 K": 95, "600 K": 110, "900 K": 122}}, "undoped_conductivity_over_relaxation_time_1e18_per_ohm_m_s": {"300 K": 5.8, "600 K": 9.8, "900 K": 14}, "undoped_conductivity_over_relaxation_time_by_axis_1e18_per_ohm_m_s": {"a": {"300 K": 8.6, "600 K": 15, "900 K": 21}, "c": {"300 K": 0.14, "600 K": 0.18, "900 K": 0.2}}, "undoped_carriers_of_each_sign_per_cm3": {"300 K": 1.1e+19, "600 K": 2.3e+19, "900 K": 4.1e+19}, "fermi_level_below_the_valence_band_top_eV": {"300 K": [-0.02, -0.01, 0.07, 0.37], "600 K": [-0.05, -0.04, 0.05, 0.37], "900 K": [-0.08, -0.07, 0.02, 0.36]}, "conductivity_mass_in_electron_masses": {"300 K": [0.38, 0.38, 0.46, 0.49], "600 K": [0.45, 0.45, 0.48, 0.49], "900 K": [0.48, 0.48, 0.49, 0.49]}, "seebeck_mass_in_electron_masses": {"300 K": [0.79, 0.78, 0.76, 0.97], "600 K": [0.82, 0.82, 0.86, 0.96], "900 K": [0.88, 0.89, 0.91, 0.93]}, "highest_power_factor_over_relaxation_time_1e10_W_per_m_K2_s": {"300 K": 6.5, "600 K": 22, "900 K": 38}, "doping_at_that_power_factor_per_cm3": {"300 K": 6e+20, "600 K": 6e+20, "900 K": 7e+20}, "seebeck_coefficient_at_that_power_factor_microvolt_per_K": {"300 K": 44, "600 K": 81, "900 K": 97}, "with_a_coefficient_of_at_least_100_microvolt_per_K": {"highest_power_factor_over_relaxation_time_1e10_W_per_m_K2_s": {"600 K": 18, "900 K": 38}, "doping_at_that_power_factor_per_cm3": {"600 K": 3e+20, "900 K": 7e+20}, "seebeck_coefficient_at_that_power_factor_microvolt_per_K": {"600 K": 100, "900 K": 100}}, "overlap_of_these_bands_eV": 0.06}, "structure": {"cell": {"a": 4.696, "c": 9.538}, "sites": [["K", "2a", 0, 0, 0], ["Au", "2c", "1/3", "2/3", 0.25], ["Te", "2d", "1/3", "2/3", 0.75]], "relaxed_in": "r²SCAN+rVV10", "starting_structure": "a measured one from the Crystallography Open Database"}, "ground_state": {"method": "r²SCAN+rVV10", "program": "dft", "energy_above_hull_meV_per_atom": 0, "magnetic_order": "none"}, "notes_on_the_results": {"notes": ["The undoped crystal's own electrons and holes change the coefficient by 10 μV/K or more up to 10²⁰ per cm³ at 300 K, up to 10²⁰ at 600 K and up to 10²⁰ at 900 K, and the second set's often at heavier doping and lower temperature too. Those values, of which some even have their sign reversed, hang on the overlap, and on giving electrons and holes the same relaxation time. r²SCAN can close a real gap.", "The bands have an overlap of 0.06 eV, against an overlap of 0.10 eV without spin–orbit coupling. A narrow gap or an overlap can change much with the method, and these results with it.", "Within 0.3 eV of their top, the valence bands have maxima at a point near k = (0.02, 0.01, 0) (one valley). Here k is in the reciprocal axes of the conventional cell. Valleys with a barrier of under 15 meV between them count as one. Where two bands cross, the interpolation can make the crossing look like a valley.", "The sums count the calculated bands' states within 1.2 eV of the band edges, with BoltzTraP2's limit on the Fermi function's argument (fd._FD_XMAX) set to 60. For the second set, our script finds the mean squared velocity at each energy in bins of 0.005 meV, on up to eight randomly shifted k-meshes.", "BoltzTraP2 interpolated the bands from 198 k-points that symmetry leaves distinct, and misses further points near the edges by about 3 meV. The crystal's lattice planes lie up to 9.5 Å apart, so each k-point near a band edge was put on a line of 16 across the zone, at right angles to those planes. As a check, the sums were repeated with lines of half as many, and with a Fourier series that is smoother from one line to the next, and on a coarser mesh of the interpolated bands, each time with other random shifts. That changes the given tables of Seebeck coefficients and conductivities by 3% or less, with a coefficient's size taken as at least 86 μV/K and at most 500.", "If the real crystal has a gap, even HSE06 may leave it too narrow or closed, since the structure was relaxed without one, which can move the bonds that set it.", "The undoped values hang on the overlap, and the coefficient above all on the assumption that electrons and holes have the same relaxation time.", "The values without an axis are for grains of all orientations side by side. It can conduct under 5% as well along c as it does at best, so the coefficient there is of little use, and a few carriers of the other sign can set it.", "The highest power factor is sought among the dopings of 10¹⁷ to 10²¹ per cm³ that give the coefficient the carriers' own sign, and leave the Fermi level within 0.5 eV of the overlap. At 300, 600 and 900 K its coefficient is under 100 μV/K in size, so the carriers' own conduction of heat would leave a poor thermoelectric.", "The remaining notes are on the crystal's structure and ground state.", "The ground state's bands, in r²SCAN+rVV10, touch or overlap only slightly, and that functional can close a real gap."]}, "run_times": {"this_property": ["r²SCAN single point, 3 runs (6 atoms): from 6 s (75 k-points) to 13 s (726 k-points) on 4 vCPUs (AMD EPYC), summing to 28 s.", "r²SCAN single point with band energies, 3 runs (6 atoms, 324 k-points): from 9 s (bands at 20 k-points) to 19 s (bands at 114 k-points) on 4 vCPUs (AMD EPYC), summing to 38 s.", "r²SCAN single point with band energies (6 atoms, 324 k-points, bands at 330 k-points): 10 s on 16 vCPUs (AMD EPYC).", "r²SCAN+SOC single point with band energies, 4 runs (6 atoms, 405 k-points): from 10 s (bands at 30 k-points) to 14 s (bands at 44 k-points) on 16 vCPUs (AMD EPYC), summing to 50 s.", "r²SCAN+SOC single point with band energies (6 atoms, 405 k-points, bands at 60 k-points): 67 s on 4 vCPUs (Intel Xeon).", "BoltzTraP2, band interpolation and Boltzmann transport, 4 runs (6 atoms, 6 bands): from 16 s to 27 s (both of those: 198 irreducible k-points) on 4 vCPUs (Intel Xeon), summing to 88 s.", "BoltzTraP2, band interpolation and search for valleys (6 atoms, 6 bands, 144 irreducible k-points): 10 s on 4 vCPUs (AMD EPYC).", "Together these used 31 vCPU-minutes."]}}